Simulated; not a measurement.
{"formula": "Rh2AgB", "space_group": "R-3m", "property": "plasma frequency and Fermi velocity", "method": {"name": "r²SCAN", "program": "The DFT code and BoltzTraP2 26.3.1", "known_error": "In our tests on 28 metals, its plasma frequencies missed the measured ones by 13% in the median and were mostly too high, most of all in the magnets Fe and FeSn, at 1.7 and 2.6 times the measured."}, "notes": ["BoltzTraP2 interpolated the bands from 1128 irreducible k-points. The sums over the Fermi surface are at 300 K, without spin–orbit coupling. The plasma frequency is Drude's, unscreened. All electrons are taken to have one mean free path λ, which isn't calculated. Correlations that make electrons heavier are left out."], "structure": {"cell": {"a": 2.851, "c": 22.196}, "sites": [["Rh", "6c", 0, 0, 0.2261], ["Ag", "3a", 0, 0, 0], ["B", "3b", 0, 0, 0.5]], "relaxed_in": "r²SCAN", "starting_structure": "a calculated one from the Alexandria database"}, "values": {"plasma_frequency_eV": 6.29, "rms_fermi_velocity_1e5_m_per_s": 6.54, "resistivity_times_mean_free_path_1e-16_ohm_m2": 8.59, "lowest_plasma_frequency_eV": 5.62, "highest_plasma_frequency_eV": 6.59, "resistivity_times_mean_free_path_along_best_axis_1e-16_ohm_m2": 7.35, "resistivity_times_mean_free_path_along_worst_axis_1e-16_ohm_m2": 13.0}, "ground_state": {"method": "r²SCAN", "program": "dft", "energy_above_hull_meV_per_atom": 87, "magnetic_order": "none"}, "notes_on_the_results": {"notes": ["The plasma frequency is 6.59 eV in the ab plane and 5.62 along c, with a root mean square of 6.29. On their own k-mesh, these sums have 0.46 states per eV and atom at the Fermi level.", "The resistivity times λ is 7.35 × 10⁻¹⁶ Ω m² in the ab plane and 13.0 along c, with a harmonic mean of 8.59."]}, "run_times": {"this_property": ["r²SCAN single point with band energies, 4 runs (4 atoms, 1,024 k-points): from 8 s (bands at 169 k-points) to 14 s (bands at 320 k-points) on 4 vCPUs (Intel Xeon), summing to 45 s.", "r²SCAN single point with band energies (4 atoms, 1,024 k-points, bands at 1,128 k-points): 8 s on 16 vCPUs (Intel Xeon).", "BoltzTraP2, band interpolation and Boltzmann transport, 3 runs (4 atoms, 5 bands): from 10 s (169 irreducible k-points) to 15 s (1,128 irreducible k-points) on 4 vCPUs (AMD EPYC), summing to 36 s.", "Together these used 7.5 vCPU-minutes."]}}